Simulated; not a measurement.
{"formula": "LaMgCu2", "space_group": "Pmmn", "property": "plasma frequency and Fermi velocity", "method": {"name": "r²SCAN", "program": "The DFT code and BoltzTraP2 26.3.1", "known_error": "In our tests on 28 metals, its plasma frequencies missed the measured ones by 13% in the median and were mostly too high, most of all in the magnets Fe and FeSn, at 1.7 and 2.6 times the measured."}, "notes": ["BoltzTraP2 interpolated the bands from 1400 irreducible k-points. The sums over the Fermi surface are at 300 K, without spin–orbit coupling. The plasma frequency is Drude's, unscreened. All electrons are taken to have one mean free path λ, which isn't calculated. Correlations that make electrons heavier are left out."], "caution": "The crystal's structure or ground state is in some doubt; see the notes after the results.", "structure": {"origin_choice": 2, "cell": {"a": 4.636, "b": 6.828, "c": 5.257}, "sites": [["La", "2a", 0.25, 0.25, 0.1831], ["Mg", "2b", 0.25, 0.75, 0.3087], ["Cu", "4e", 0.25, 0.0455, 0.6604]], "relaxed_in": "r²SCAN", "starting_structure": "a calculated one from the Alexandria database"}, "values": {"plasma_frequency_eV": 3.85, "rms_fermi_velocity_1e5_m_per_s": 3.89, "resistivity_times_mean_free_path_1e-16_ohm_m2": 14.4, "lowest_plasma_frequency_eV": 3.01, "highest_plasma_frequency_eV": 4.32, "resistivity_times_mean_free_path_along_best_axis_1e-16_ohm_m2": 12.4, "resistivity_times_mean_free_path_along_worst_axis_1e-16_ohm_m2": 21.4}, "ground_state": {"method": "r²SCAN", "program": "dft", "energy_above_hull_meV_per_atom": 47, "magnetic_order": "none"}, "notes_on_the_results": {"notes": ["The plasma frequency is 4.32 eV along b, 4.09 along a and 3.01 along c, with a root mean square of 3.85. On their own k-mesh, these sums have 0.78 states per eV and atom at the Fermi level.", "The resistivity times λ is 12.4 × 10⁻¹⁶ Ω m² along a, 12.5 along b and 21.4 along c, with a harmonic mean of 14.4.", "The remaining notes are on the crystal's structure and ground state.", "Another structure of this formula, one from the Materials Project in space group P6_3/mmc, lies 17 meV per atom below the crystal."]}, "run_times": {"this_property": ["r²SCAN single point with band energies (8 atoms, 280 k-points, bands at 84 k-points): 36 s on 4 vCPUs (Intel Xeon).", "r²SCAN single point with band energies, 7 runs (8 atoms, 280 k-points): from 7 s (bands at 220 k-points) to 31 s (bands at 320 k-points) on 16 vCPUs, summing to 1.8 min.", "BoltzTraP2, band interpolation and Boltzmann transport, 4 runs (8 atoms, 6 bands): from 3 s (84 irreducible k-points) to 12 s (1,400 irreducible k-points) on 4 vCPUs (AMD EPYC), summing to 24 s.", "Together these used 32 vCPU-minutes."]}}